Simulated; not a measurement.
{"series": "Core levels after a step on several surfaces: SiH(NMe₂)₃ binds at X–H and loses NMe₂ as HNMe₂", "what_changes": "the surface", "about": "These values are gathered from the members' own records, and the series may have further members that aren't given here. A pair of members is compared in the methods that have both. The methods disagree on it if two put it in opposite orders, each by more than any stated margin, and it's otherwise too close to tell if one is within that margin. Signs are counted likewise. A percentage is null where the mean size is within the margin. Agreement between methods doesn't show that they're right.", "quantities": [{"quantity": "Si 2p3/2 binding energy from the clean face's vacuum level, in eV", "methods_and_checks": ["Plane-wave PAW DFT in VASP 6.6.1, as the difference of total energies with and without a core hole, corrected on a surface for the hole's periodic images. Each functional takes the same structure, which r²SCAN+rVV10 in our DFT code relaxed, mostly from a learned potential's proposal. Each element's binding energies are tied to one measured line, so the functionals' agreement on their size shows little, and it's their changes between members that test them. The runs have a frozen core, and on our test molecules r²SCAN's 2p shifts of Al, Si, P and S were on average 6 to 7% larger than all-electron PySCF's, by up to 0.6 eV, and some metals' were off by as large a share or more. A small shift whose initial- and final-state parts nearly cancel can be off by a larger one. A member with unlike atoms of an element gives the sort that its note names. Unless the quantity names an element, that atom can be of another element from one member to the next, as the one that binds comes first. Outside metals each face has its own zero, its vacuum level, so a change of binding energy between faces includes that of their potentials, and spectra wouldn't show it as it stands. Members can differ in their site and coverage, and their own records have the known errors."], "members": [{"member": "AlN(10-10), with one NH₂ on each top Al and one H on each top N", "note": "2p3/2 of Si in C4H13N2Si, bonded to H and 2 N, and to N of the surface; its own record has a doubt; its sort is unchecked against measurements", "r²SCAN": 105.05, "HSE06": 105.09, "PBEsol": 104.9}, {"member": "Ge(100)-(2×1), with one H on each dimer atom", "note": "2p3/2 of Si in C4H13N2Si, bonded to H and 2 N, and to Ge of the surface; its sort is unchecked against measurements", "r²SCAN": 105.0, "HSE06": 105.01, "PBEsol": 104.94}, {"member": "Ge(100)-(2×1), with one OH and one H on each dimer, and every OH on the same side of the row", "note": "2p3/2 of Si in C4H13N2Si, bonded to H and 2 N, and to O of the surface; its sort is unchecked against measurements", "r²SCAN": 105.74, "HSE06": 105.78, "PBEsol": 105.61}, {"member": "Si(100)-(2×1), with one H on each dimer atom", "note": "2p3/2 of Si in C4H13N2Si, bonded to H and 2 N, and to Si of the surface; its sort is unchecked against measurements", "r²SCAN": 104.98, "HSE06": 105.02, "PBEsol": 104.94}, {"member": "Si₀.₅Ge₀.₅(100)-(2×1), with one H on each dimer atom", "note": "2p3/2 of Si in C4H13N2Si, bonded to H and 2 N, and to Si of the surface; its sort is unchecked against measurements", "r²SCAN": 104.94, "HSE06": 104.98, "PBEsol": 104.9}, {"member": "amorphous SiO₂ with 4.1 OH per nm²", "note": "2p3/2 of Si in C4H13N2Si, bonded to H and 2 N, and to O of the surface; its sort is unchecked against measurements", "r²SCAN": 107.25, "HSE06": 107.3, "PBEsol": 107.11}, {"member": "chlorinated α-Al₂O₃(0001), with 5.1 terminal Cl and 5.1 bridging OH per nm²", "note": "2p3/2 of Si in C4H13N2Si, bonded to H and 2 N, and to O of the surface; its sort is unchecked against measurements", "r²SCAN": 108.7, "HSE06": 108.78, "PBEsol": 108.45}, {"member": "hydroxylated anatase TiO₂(001), with 4.7 terminal OH per nm²", "note": "2p3/2 of Si in C4H13N2Si, bonded to H and 2 N, and to O of the surface; its sort is unchecked against measurements", "r²SCAN": 106.83, "HSE06": 106.89, "PBEsol": 106.71}, {"member": "hydroxylated bixbyite In₂O₃(111), with 3.4 bridging OH per nm²", "note": "2p3/2 of Si in C4H13N2Si, bonded to H and 2 N, and to O of the surface; its sort is unchecked against measurements", "r²SCAN": 105.7, "HSE06": 105.74, "PBEsol": 105.58}, {"member": "hydroxylated monoclinic HfO₂(-111), with 2.3 terminal OH, 2.3 bridging OH and 2.3 H₂O per nm²", "note": "2p3/2 of Si in C4H13N2Si, bonded to H and 2 N, and to O of the surface; its sort is unchecked against measurements", "r²SCAN": 105.97, "HSE06": 106.03, "PBEsol": 105.86}, {"member": "hydroxylated monoclinic ZrO₂(-111), with 4.5 bridging OH per nm²", "note": "2p3/2 of Si in C4H13N2Si, bonded to H and 2 N, and to O of the surface; its sort is unchecked against measurements", "r²SCAN": 106.02, "HSE06": 106.08, "PBEsol": 105.92}, {"member": "hydroxylated wurtzite ZnO(0001), with 5.6 bridging OH per nm²", "note": "2p3/2 of Si in C4H13N2Si, bonded to H and 2 N, and to O of the surface; its own record has a doubt; its sort is unchecked against measurements", "r²SCAN": 104.64, "HSE06": 104.69, "PBEsol": 104.5}, {"member": "hydroxylated wurtzite ZnO(10-10), with 3.0 terminal OH, 3.0 bridging OH and 3.0 H₂O per nm²", "note": "2p3/2 of Si in C4H13N2Si, bonded to H and 2 N, and to O of the surface; its sort is unchecked against measurements", "r²SCAN": 105.73, "HSE06": 105.82, "PBEsol": 105.56}, {"member": "hydroxylated α-Al₂O₃(0001), with 15.3 bridging OH per nm²", "note": "2p3/2 of Si in C4H13N2Si, bonded to H and 2 N, and to O of the surface; its sort is unchecked against measurements", "r²SCAN": 105.72, "HSE06": 105.75, "PBEsol": 105.61}, {"member": "hydroxylated α-Al₂O₃(0001), with 5.1 terminal OH and 5.1 bridging OH per nm²", "note": "2p3/2 of Si in C4H13N2Si, bonded to H and 2 N, and to O of the surface; its sort is unchecked against measurements", "r²SCAN": 106.57, "HSE06": 106.63, "PBEsol": 106.42}, {"member": "α-cristobalite SiO₂(101) with 4.9 single silanols per nm²", "note": "2p3/2 of Si in C4H13N2Si, bonded to H and 2 N, and to O of the surface; its sort is unchecked against measurements", "r²SCAN": 107.3, "HSE06": 107.34, "PBEsol": 107.17}, {"member": "β-Si₃N₄(0001) with 6.0 NH₂ and 6.0 NH per nm²", "note": "2p3/2 of Si in C4H13N2Si, bonded to H and 2 N, and to N of the surface; its sort is unchecked against measurements", "r²SCAN": 105.12, "HSE06": 105.14, "PBEsol": 105.01}], "agreement": {"margin": 0.1, "all methods": {"on_each_member's_sign": {"agree": 17, "disagree": 0}, "on_each_pair's_order": {"agree": 119, "disagree": 0, "too_close_to_tell": 17}}, "HSE06 against r²SCAN": {"on_each_member's_sign": {"agree": 17, "disagree": 0}, "on_each_pair's_order": {"agree": 122, "disagree": 0, "too_close_to_tell": 14}, "mean_difference": 0.0476, "mean_absolute_difference_as_percent_of_the_mean_size": 0.0, "mean_absolute_difference_in_changes_between_members_as_percent_of_their_mean_size": 1.9}, "PBEsol against r²SCAN": {"on_each_member's_sign": {"agree": 17, "disagree": 0}, "on_each_pair's_order": {"agree": 119, "disagree": 0, "too_close_to_tell": 17}, "mean_difference": -0.122, "mean_absolute_difference_as_percent_of_the_mean_size": 0.1, "mean_absolute_difference_in_changes_between_members_as_percent_of_their_mean_size": 4.5}}}, {"quantity": "N 1s binding energy from the clean face's vacuum level, in eV", "methods_and_checks": ["Plane-wave PAW DFT in VASP 6.6.1, as the difference of total energies with and without a core hole, corrected on a surface for the hole's periodic images. Each functional takes the same structure, which r²SCAN+rVV10 in our DFT code relaxed, mostly from a learned potential's proposal. Each element's binding energies are tied to one measured line, so the functionals' agreement on their size shows little, and it's their changes between members that test them. The runs have a frozen core, and on our test molecules r²SCAN's 2p shifts of Al, Si, P and S were on average 6 to 7% larger than all-electron PySCF's, by up to 0.6 eV, and some metals' were off by as large a share or more. A small shift whose initial- and final-state parts nearly cancel can be off by a larger one. A member with unlike atoms of an element gives the sort that its note names. Unless the quantity names an element, that atom can be of another element from one member to the next, as the one that binds comes first. Outside metals each face has its own zero, its vacuum level, so a change of binding energy between faces includes that of their potentials, and spectra wouldn't show it as it stands. Members can differ in their site and coverage, and their own records have the known errors."], "members": [{"member": "AlN(10-10), with one NH₂ on each top Al and one H on each top N", "note": "1s of N in C4H13N2Si, bonded to 2 C and Si; its own record has a doubt; its sort is unchecked against measurements", "r²SCAN": 402.64, "HSE06": 402.68, "PBEsol": 402.74}, {"member": "Ge(100)-(2×1), with one H on each dimer atom", "note": "1s of N in C4H13N2Si, bonded to 2 C and Si; its sort is unchecked against measurements", "r²SCAN": 402.88, "HSE06": 402.89, "PBEsol": 402.99}, {"member": "Ge(100)-(2×1), with one OH and one H on each dimer, and every OH on the same side of the row", "note": "1s of N in C4H13N2Si, bonded to 2 C and Si; the mean of 1 at 403.00 and 1 at 403.48 in r²SCAN; its sort is unchecked against measurements", "r²SCAN": 403.24, "HSE06": 403.26, "PBEsol": 403.38}, {"member": "Si(100)-(2×1), with one H on each dimer atom", "note": "1s of N in C4H13N2Si, bonded to 2 C and Si; its sort is unchecked against measurements", "r²SCAN": 402.9, "HSE06": 402.89, "PBEsol": 403.02}, {"member": "Si₀.₅Ge₀.₅(100)-(2×1), with one H on each dimer atom", "note": "1s of N in C4H13N2Si, bonded to 2 C and Si; its sort is unchecked against measurements", "r²SCAN": 402.87, "HSE06": 402.88, "PBEsol": 402.99}, {"member": "amorphous SiO₂ with 4.1 OH per nm²", "note": "1s of N in C4H13N2Si, bonded to 2 C and Si; the mean of 1 at 404.12 and 1 at 404.62 in r²SCAN; its sort is unchecked against measurements", "r²SCAN": 404.37, "HSE06": 404.42, "PBEsol": 404.48}, {"member": "chlorinated α-Al₂O₃(0001), with 5.1 terminal Cl and 5.1 bridging OH per nm²", "note": "1s of N in C4H13N2Si, bonded to 2 C and Si, and to Al of the surface; its sort is unchecked against measurements", "r²SCAN": 406.72, "HSE06": 406.81, "PBEsol": 406.7}, {"member": "hydroxylated anatase TiO₂(001), with 4.7 terminal OH per nm²", "note": "1s of N in C4H13N2Si, bonded to 2 C and Si; the mean of 1 at 403.90 and 1 at 404.35 in r²SCAN; its sort is unchecked against measurements", "r²SCAN": 404.12, "HSE06": 404.17, "PBEsol": 404.27}, {"member": "hydroxylated bixbyite In₂O₃(111), with 3.4 bridging OH per nm²", "note": "1s of N in C4H13N2Si, bonded to 2 C and Si, and to In of the surface; its sort is unchecked against measurements", "r²SCAN": 403.45, "HSE06": 403.52, "PBEsol": 403.54}, {"member": "hydroxylated monoclinic HfO₂(-111), with 2.3 terminal OH, 2.3 bridging OH and 2.3 H₂O per nm²", "note": "1s of N in C4H13N2Si, bonded to 2 C and Si, and to Hf of the surface; its sort is unchecked against measurements", "r²SCAN": 403.66, "HSE06": 403.74, "PBEsol": 403.76}, {"member": "hydroxylated monoclinic ZrO₂(-111), with 4.5 bridging OH per nm²", "note": "1s of N in C4H13N2Si, bonded to 2 C and Si, and to Zr of the surface; its sort is unchecked against measurements", "r²SCAN": 403.77, "HSE06": 403.87, "PBEsol": 403.89}, {"member": "hydroxylated wurtzite ZnO(0001), with 5.6 bridging OH per nm²", "note": "1s of N in C4H13N2Si, bonded to 2 C and Si; its own record has a doubt; its sort is unchecked against measurements", "r²SCAN": 402.29, "HSE06": 402.36, "PBEsol": 402.35}, {"member": "hydroxylated wurtzite ZnO(10-10), with 3.0 terminal OH, 3.0 bridging OH and 3.0 H₂O per nm²", "note": "1s of N in C4H13N2Si, bonded to 2 C and Si; the mean of 1 at 403.25 and 1 at 403.60 in r²SCAN; its sort is unchecked against measurements", "r²SCAN": 403.42, "HSE06": 403.52, "PBEsol": 403.5}, {"member": "hydroxylated α-Al₂O₃(0001), with 15.3 bridging OH per nm²", "note": "1s of N in C4H13N2Si, bonded to 2 C and Si; its sort is unchecked against measurements", "r²SCAN": 402.97, "HSE06": 402.99, "PBEsol": 403.12}, {"member": "hydroxylated α-Al₂O₃(0001), with 5.1 terminal OH and 5.1 bridging OH per nm²", "note": "1s of N in C4H13N2Si, bonded to 2 C and Si; the mean of 1 at 403.89 and 1 at 403.97 in r²SCAN; its sort is unchecked against measurements", "r²SCAN": 403.93, "HSE06": 403.98, "PBEsol": 404.01}, {"member": "α-cristobalite SiO₂(101) with 4.9 single silanols per nm²", "note": "1s of N in C4H13N2Si, bonded to 2 C and Si; the mean of 1 at 404.25 and 1 at 404.49 in r²SCAN; its sort is unchecked against measurements", "r²SCAN": 404.37, "HSE06": 404.42, "PBEsol": 404.5}, {"member": "β-Si₃N₄(0001) with 6.0 NH₂ and 6.0 NH per nm²", "note": "1s of N in C4H13N2Si, bonded to 2 C and Si; its sort is unchecked against measurements", "r²SCAN": 402.66, "HSE06": 402.67, "PBEsol": 402.78}], "agreement": {"margin": 0.1, "all methods": {"on_each_member's_sign": {"agree": 17, "disagree": 0}, "on_each_pair's_order": {"agree": 127, "disagree": 0, "too_close_to_tell": 9}}, "HSE06 against r²SCAN": {"on_each_member's_sign": {"agree": 17, "disagree": 0}, "on_each_pair's_order": {"agree": 127, "disagree": 0, "too_close_to_tell": 9}, "mean_difference": 0.0476, "mean_absolute_difference_as_percent_of_the_mean_size": 0.0, "mean_absolute_difference_in_changes_between_members_as_percent_of_their_mean_size": 3.7}, "PBEsol against r²SCAN": {"on_each_member's_sign": {"agree": 17, "disagree": 0}, "on_each_pair's_order": {"agree": 127, "disagree": 0, "too_close_to_tell": 9}, "mean_difference": 0.104, "mean_absolute_difference_as_percent_of_the_mean_size": 0.0, "mean_absolute_difference_in_changes_between_members_as_percent_of_their_mean_size": 3.9}}}, {"quantity": "C 1s binding energy from the clean face's vacuum level, in eV", "methods_and_checks": ["Plane-wave PAW DFT in VASP 6.6.1, as the difference of total energies with and without a core hole, corrected on a surface for the hole's periodic images. Each functional takes the same structure, which r²SCAN+rVV10 in our DFT code relaxed, mostly from a learned potential's proposal. Each element's binding energies are tied to one measured line, so the functionals' agreement on their size shows little, and it's their changes between members that test them. The runs have a frozen core, and on our test molecules r²SCAN's 2p shifts of Al, Si, P and S were on average 6 to 7% larger than all-electron PySCF's, by up to 0.6 eV, and some metals' were off by as large a share or more. A small shift whose initial- and final-state parts nearly cancel can be off by a larger one. A member with unlike atoms of an element gives the sort that its note names. Unless the quantity names an element, that atom can be of another element from one member to the next, as the one that binds comes first. Outside metals each face has its own zero, its vacuum level, so a change of binding energy between faces includes that of their potentials, and spectra wouldn't show it as it stands. Members can differ in their site and coverage, and their own records have the known errors."], "members": [{"member": "AlN(10-10), with one NH₂ on each top Al and one H on each top N", "note": "1s of C in C4H13N2Si, bonded to 3 H and N; its own record has a doubt; its sort is unchecked against measurements", "r²SCAN": 290.15, "HSE06": 290.17, "PBEsol": 290.06}, {"member": "Ge(100)-(2×1), with one H on each dimer atom", "note": "1s of C in C4H13N2Si, bonded to 3 H and N; its sort is unchecked against measurements", "r²SCAN": 290.01, "HSE06": 290.0, "PBEsol": 289.93}, {"member": "Ge(100)-(2×1), with one OH and one H on each dimer, and every OH on the same side of the row", "note": "1s of C in C4H13N2Si, bonded to 3 H and N; its sort is unchecked against measurements", "r²SCAN": 290.59, "HSE06": 290.59, "PBEsol": 290.54}, {"member": "Si(100)-(2×1), with one H on each dimer atom", "note": "1s of C in C4H13N2Si, bonded to 3 H and N; its sort is unchecked against measurements", "r²SCAN": 290.06, "HSE06": 290.05, "PBEsol": 289.98}, {"member": "Si₀.₅Ge₀.₅(100)-(2×1), with one H on each dimer atom", "note": "1s of C in C4H13N2Si, bonded to 3 H and N; its sort is unchecked against measurements", "r²SCAN": 290.41, "HSE06": 290.41, "PBEsol": 290.36}, {"member": "amorphous SiO₂ with 4.1 OH per nm²", "note": "1s of C in C4H13N2Si, bonded to 3 H and N; its sort is unchecked against measurements", "r²SCAN": 291.3, "HSE06": 291.31, "PBEsol": 291.23}, {"member": "chlorinated α-Al₂O₃(0001), with 5.1 terminal Cl and 5.1 bridging OH per nm²", "note": "1s of C in C4H13N2Si, bonded to 3 H and N; the mean of 2 at 292.09 and 2 at 292.51 in r²SCAN; its sort is unchecked against measurements", "r²SCAN": 292.3, "HSE06": 292.33, "PBEsol": 292.13}, {"member": "hydroxylated anatase TiO₂(001), with 4.7 terminal OH per nm²", "note": "1s of C in C4H13N2Si, bonded to 3 H and N; the mean of 1 at 290.75 and 3 at 291.43 in r²SCAN; its sort is unchecked against measurements", "r²SCAN": 291.26, "HSE06": 291.29, "PBEsol": 291.23}, {"member": "hydroxylated bixbyite In₂O₃(111), with 3.4 bridging OH per nm²", "note": "1s of C in C4H13N2Si, bonded to 3 H and N; its sort is unchecked against measurements", "r²SCAN": 290.14, "HSE06": 290.17, "PBEsol": 290.07}, {"member": "hydroxylated monoclinic HfO₂(-111), with 2.3 terminal OH, 2.3 bridging OH and 2.3 H₂O per nm²", "note": "1s of C in C4H13N2Si, bonded to 3 H and N; its sort is unchecked against measurements", "r²SCAN": 290.28, "HSE06": 290.32, "PBEsol": 290.21}, {"member": "hydroxylated monoclinic ZrO₂(-111), with 4.5 bridging OH per nm²", "note": "1s of C in C4H13N2Si, bonded to 3 H and N; its sort is unchecked against measurements", "r²SCAN": 290.83, "HSE06": 290.87, "PBEsol": 290.76}, {"member": "hydroxylated wurtzite ZnO(0001), with 5.6 bridging OH per nm²", "note": "1s of C in C4H13N2Si, bonded to 3 H and N; its own record has a doubt; its sort is unchecked against measurements", "r²SCAN": 289.5, "HSE06": 289.59, "PBEsol": 289.36}, {"member": "hydroxylated wurtzite ZnO(10-10), with 3.0 terminal OH, 3.0 bridging OH and 3.0 H₂O per nm²", "note": "1s of C in C4H13N2Si, bonded to 3 H and N; its sort is unchecked against measurements", "r²SCAN": 290.43, "HSE06": 290.51, "PBEsol": 290.3}, {"member": "hydroxylated α-Al₂O₃(0001), with 15.3 bridging OH per nm²", "note": "1s of C in C4H13N2Si, bonded to 3 H and N; its sort is unchecked against measurements", "r²SCAN": 290.25, "HSE06": 290.25, "PBEsol": 290.19}, {"member": "hydroxylated α-Al₂O₃(0001), with 5.1 terminal OH and 5.1 bridging OH per nm²", "note": "1s of C in C4H13N2Si, bonded to 3 H and N; its sort is unchecked against measurements", "r²SCAN": 290.7, "HSE06": 290.74, "PBEsol": 290.6}, {"member": "α-cristobalite SiO₂(101) with 4.9 single silanols per nm²", "note": "1s of C in C4H13N2Si, bonded to 3 H and N; its sort is unchecked against measurements", "r²SCAN": 291.21, "HSE06": 291.23, "PBEsol": 291.15}, {"member": "β-Si₃N₄(0001) with 6.0 NH₂ and 6.0 NH per nm²", "note": "1s of C in C4H13N2Si, bonded to 3 H and N; its sort is unchecked against measurements", "r²SCAN": 290.24, "HSE06": 290.24, "PBEsol": 290.19}], "agreement": {"margin": 0.1, "all methods": {"on_each_member's_sign": {"agree": 17, "disagree": 0}, "on_each_pair's_order": {"agree": 117, "disagree": 0, "too_close_to_tell": 19}}, "HSE06 against r²SCAN": {"on_each_member's_sign": {"agree": 17, "disagree": 0}, "on_each_pair's_order": {"agree": 119, "disagree": 0, "too_close_to_tell": 17}, "mean_difference": 0.0241, "mean_absolute_difference_as_percent_of_the_mean_size": 0.0, "mean_absolute_difference_in_changes_between_members_as_percent_of_their_mean_size": 4.4}, "PBEsol against r²SCAN": {"on_each_member's_sign": {"agree": 17, "disagree": 0}, "on_each_pair's_order": {"agree": 120, "disagree": 0, "too_close_to_tell": 16}, "mean_difference": -0.0806, "mean_absolute_difference_as_percent_of_the_mean_size": 0.0, "mean_absolute_difference_in_changes_between_members_as_percent_of_their_mean_size": 5.5}}}, {"quantity": "shift from the substrate's own line, of a surface atom that the species has changed, in eV", "methods_and_checks": ["Plane-wave PAW DFT in VASP 6.6.1, as the difference of total energies with and without a core hole, corrected on a surface for the hole's periodic images. Each functional takes the same structure, which r²SCAN+rVV10 in our DFT code relaxed, mostly from a learned potential's proposal. Each element's binding energies are tied to one measured line, so the functionals' agreement on their size shows little, and it's their changes between members that test them. The runs have a frozen core, and on our test molecules r²SCAN's 2p shifts of Al, Si, P and S were on average 6 to 7% larger than all-electron PySCF's, by up to 0.6 eV, and some metals' were off by as large a share or more. A small shift whose initial- and final-state parts nearly cancel can be off by a larger one. A member with unlike atoms of an element gives the sort that its note names. Unless the quantity names an element, that atom can be of another element from one member to the next, as the one that binds comes first. Outside metals each face has its own zero, its vacuum level, so a change of binding energy between faces includes that of their potentials, and spectra wouldn't show it as it stands. Members can differ in their site and coverage, and their own records have the known errors."], "members": [{"member": "AlN(10-10), with one NH₂ on each top Al and one H on each top N", "note": "1s of surface N bonded to H and Al, and to Si of the species; its own record has a doubt; its sort is unchecked against measurements", "r²SCAN": 0.32, "HSE06": 0.27, "PBEsol": 0.29}, {"member": "Ge(100)-(2×1), with one H on each dimer atom", "note": "3d5/2 of surface Ge bonded to 3 Ge, and to Si of the species; its sort is unchecked against measurements", "r²SCAN": -0.14, "HSE06": -0.12, "PBEsol": -0.13}, {"member": "Si(100)-(2×1), with one H on each dimer atom", "note": "2p3/2 of surface Si bonded to 3 Si, and to Si of the species; its sort is unchecked against measurements", "r²SCAN": -0.05, "HSE06": -0.02, "PBEsol": -0.03}, {"member": "Si₀.₅Ge₀.₅(100)-(2×1), with one H on each dimer atom", "note": "2p3/2 of surface Si bonded to Si and 2 Ge, and to Si of the species; its sort is unchecked against measurements", "r²SCAN": -0.11, "HSE06": -0.07, "PBEsol": -0.09}, {"member": "TiN(111), with a full layer of NH in the places of the next N", "note": "1s of surface N bonded to 3 Ti, and to Si of the species; its sort is unchecked against measurements", "r²SCAN": -0.78, "RPBE": -0.81, "PBEsol": -0.82}, {"member": "amorphous SiO₂ with 4.1 OH per nm²", "note": "1s of surface O bonded to Si, and to Si of the species; its sort is unchecked against measurements", "r²SCAN": -0.18, "HSE06": -0.18, "PBEsol": -0.14}, {"member": "chlorinated α-Al₂O₃(0001), with 5.1 terminal Cl and 5.1 bridging OH per nm²", "note": "1s of surface O bonded to 2 Al, and to Si of the species; its sort is unchecked against measurements", "r²SCAN": 1.07, "HSE06": 1.07, "PBEsol": 0.99}, {"member": "hydroxylated anatase TiO₂(001), with 4.7 terminal OH per nm²", "note": "1s of surface O bonded to Ti, and to Si of the species; its sort is unchecked against measurements", "r²SCAN": 0.98, "HSE06": 0.89, "PBEsol": 0.99}, {"member": "hydroxylated bixbyite In₂O₃(111), with 3.4 bridging OH per nm²", "note": "3d5/2 of surface In bonded to 5 O, and to N of the species; its sort is unchecked against measurements", "r²SCAN": 0.26, "HSE06": 0.27, "PBEsol": 0.22}, {"member": "hydroxylated monoclinic HfO₂(-111), with 2.3 terminal OH, 2.3 bridging OH and 2.3 H₂O per nm²", "note": "4f7/2 of surface Hf bonded to 6 O, and to N of the species; its sort is unchecked against measurements", "r²SCAN": 0.18, "HSE06": 0.22, "PBEsol": 0.16}, {"member": "hydroxylated monoclinic ZrO₂(-111), with 4.5 bridging OH per nm²", "note": "3d5/2 of surface Zr bonded to 6 O, and to N of the species; its sort is unchecked against measurements", "r²SCAN": 0.26, "HSE06": 0.32, "PBEsol": 0.23}, {"member": "hydroxylated wurtzite ZnO(0001), with 5.6 bridging OH per nm²", "note": "1s of surface O bonded to Zn, and to Si of the species; its own record has a doubt; its sort is unchecked against measurements. Its polar slab has a field that, by a PBEsol test of one ending, lowers the top's lines against the substrate's own by roughly 0.2 eV, which can be most of a shift.", "r²SCAN": 0.48, "HSE06": 0.56, "PBEsol": 0.32}, {"member": "hydroxylated wurtzite ZnO(10-10), with 3.0 terminal OH, 3.0 bridging OH and 3.0 H₂O per nm²", "note": "1s of surface O bonded to Zn, and to Si of the species; its sort is unchecked against measurements", "r²SCAN": 0.21, "HSE06": 0.19, "PBEsol": 0.14}, {"member": "hydroxylated α-Al₂O₃(0001), with 15.3 bridging OH per nm²", "note": "1s of surface O bonded to 2 Al, and to Si of the species; its sort is unchecked against measurements", "r²SCAN": 0.92, "HSE06": 0.91, "PBEsol": 0.88}, {"member": "hydroxylated α-Al₂O₃(0001), with 5.1 terminal OH and 5.1 bridging OH per nm²", "note": "1s of surface O bonded to Al, and to Si of the species; its sort is unchecked against measurements", "r²SCAN": 0.02, "HSE06": 0.01, "PBEsol": 0.03}, {"member": "α-cristobalite SiO₂(101) with 4.9 single silanols per nm²", "note": "1s of surface O bonded to Si, and to Si of the species; its sort is unchecked against measurements", "r²SCAN": -0.15, "HSE06": -0.18, "PBEsol": -0.12}, {"member": "β-Si₃N₄(0001) with 6.0 NH₂ and 6.0 NH per nm²", "note": "1s of surface N bonded to H and Si, and to Si of the species; its sort is unchecked against measurements", "r²SCAN": 0.99, "HSE06": 0.97, "PBEsol": 0.93}], "agreement": {"margin": 0.1, "all methods": {"on_each_member's_sign": {"agree": 14, "disagree": 0, "too_close_to_tell": 3}, "on_each_pair's_order": {"agree": 107, "disagree": 0, "too_close_to_tell": 29}}, "PBEsol against r²SCAN": {"on_each_member's_sign": {"agree": 14, "disagree": 0, "too_close_to_tell": 3}, "on_each_pair's_order": {"agree": 110, "disagree": 0, "too_close_to_tell": 26}, "mean_difference": -0.0253, "mean_absolute_difference_as_percent_of_the_mean_size": 10.0, "mean_absolute_difference_in_changes_between_members_as_percent_of_their_mean_size": 9.6}, "HSE06 against r²SCAN": {"on_each_member's_sign": {"agree": 13, "disagree": 0, "too_close_to_tell": 3}, "on_each_pair's_order": {"agree": 94, "disagree": 0, "too_close_to_tell": 26}, "mean_difference": 0.00313, "mean_absolute_difference_as_percent_of_the_mean_size": 8.1, "mean_absolute_difference_in_changes_between_members_as_percent_of_their_mean_size": 9.6}}}]}